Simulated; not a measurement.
{"formula": "BaCoTaO5", "space_group": "C2/c", "property": "electric field gradients and quadrupole couplings", "method": {"name": "r²SCAN+U (U = 2.3 eV on Co)", "program": "dft", "known_error": "In our tests on 74 crystals, none a known magnet or with a U, 83 quadrupole couplings lay typically 10% from the measured ones, but small ones can be far off, and in four salts with nearly degenerate d orbitals Fe's Mössbauer splittings were mostly 1.6 to 3 times too large."}, "notes": ["The gradients are for atoms at rest. Vzz is the tensor's principal value of largest size. A coupling is the size of eQVzz/h, for the isotope's tabulated quadrupole moment Q (Stone, IAEA, INDC(NDS)-0833, 2021). A site's number counts its element's sites in the structure's order.", "Spin–orbit coupling is left out, which can move the gradients at and beside Ta. In our tests it moved some heavy elements' by next to nothing, and Bi's in Bi₂Se₃ by over half.", "The gradients are those of the magnetic state, whose order, uneven filling of the orbitals or slight distortion can give a site a gradient or an asymmetry that the structure's symmetry forbids. Where it makes a site's atoms differ, the largest is given. An NQR line leaves out the hyperfine field of that order, which would split it.", "The remaining notes are on the crystal's structure and ground state.", "In our tests on oxides, the gap in r²SCAN with a U missed measured ones by 0.5 eV on average, and was about as often too wide as too narrow.", "r²SCAN+U can choose the wrong magnetic order, or give one to a crystal that really has none."], "caution": "Some of these results are doubtful; see the notes after them.", "values": {"sites": {"Ba": {"Vzz_1e21_V_per_m2": 18.0, "asymmetry": 0.07, "isotope": "137Ba", "quadrupole_coupling_size_MHz": 103, "highest_NQR_line_MHz": 51.4}, "Co": {"Vzz_1e21_V_per_m2": -14.5, "asymmetry": 0.66, "Vzz_axis": "along a", "isotope": "59Co", "quadrupole_coupling_size_MHz": 147, "highest_NQR_line_MHz": 30.2}, "Ta": {"Vzz_1e21_V_per_m2": 16.8, "asymmetry": 0.85, "isotope": "181Ta", "quadrupole_coupling_size_MHz": 1289, "highest_NQR_line_MHz": 255}, "O1": {"Vzz_1e21_V_per_m2": 1.21, "asymmetry": 0.37, "isotope": "17O", "quadrupole_coupling_size_MHz": 0.747, "highest_NQR_line_MHz": 0.218}, "O2": {"Vzz_1e21_V_per_m2": 4.6, "asymmetry": 0.41, "isotope": "17O", "quadrupole_coupling_size_MHz": 2.85, "highest_NQR_line_MHz": 0.829}, "O3": {"Vzz_1e21_V_per_m2": 4.48, "asymmetry": 0.46, "isotope": "17O", "quadrupole_coupling_size_MHz": 2.77, "highest_NQR_line_MHz": 0.801}}}, "structure": {"cell": {"a": 6.89, "b": 9.598, "c": 7.521, "beta": 111.81}, "sites": [["Ba", "4e", 0, 0.3307, 0.25], ["Co", "4e", 0, 0.6843, 0.25], ["Ta", "4a", 0, 0, 0], ["O", "4e", 0, 0.0562, 0.25], ["O", "8f", 0.0826, 0.1932, 0.5967], ["O", "8f", 0.1994, 0.438, 0.9126]], "relaxed_in": "r²SCAN+U (U = 2.3 eV on Co)", "starting_structure": "a calculated one from the Alexandria database"}, "ground_state": {"method": "r²SCAN+U", "program": "dft", "energy_above_hull_meV_per_atom": 82, "magnetic_order": "antiferromagnetic"}, "notes_on_the_results": {"notes": ["By Löwdin's projections, Co's d orbitals hold 6.93 electrons, and dxy + dx²−y² − (dxz + dyz)/2 − dz² is −0.58, with z along the axis of Vzz. These counts move charge from anions to cations, so they compare only between sites with like neighbours, and to about 0.03 electron. A positive imbalance makes Vzz more positive, but uneven p orbitals, which aren't counted, often outweigh it.", "Where the asymmetry is near 1, Vzz's sign and axis say little.", "The remaining notes are on the crystal's structure and ground state.", "The electrons with a U may settle in several states, and this is the lowest that a search found in this cell."]}, "run_times": {"this_property": ["r²SCAN+U single point with electric field gradients (32 atoms, 90 k-points, spin-polarised): 44 s on 16 vCPUs (AMD EPYC).", "r²SCAN+U single point (32 atoms, 90 k-points, spin-polarised): 63 s on 16 vCPUs (AMD EPYC).", "Together these used 29 vCPU-minutes."]}}